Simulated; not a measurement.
{"formula": "CuGaSnSe4", "space_group": "I-4", "property": "Seebeck coefficient against doping and temperature", "of": {"carriers": "electrons"}, "method": {"name": "Boltzmann equation at a constant relaxation time, on r²SCAN's bands with spin–orbit coupling and without rVV10", "program": "The DFT code and BoltzTraP2 26.3.1", "known_error": "In our tests on 18 doped crystals with gaps under 1 eV in r²SCAN, it missed 76 measured coefficients by 24 μV/K in the median, and nine in ten by under 100."}, "notes": ["BoltzTraP2 interpolated the bands from 266 k-points that symmetry leaves distinct, and misses further points near the edges by about 1 meV.", "Each mass is that of one parabolic band with as many electrons and the same conductivity or Seebeck coefficient. Those are of the electrons alone, and count the undoped crystal's own among them.", "The values without an axis are for grains of all orientations side by side.", "While one sign of carrier conducts, the coefficient depends on how the relaxation time changes with energy, and not on its length. The second set of values has scattering in proportion to the density of states, which in doped crystals missed measurements by more, nearly always falling short, and sometimes had the wrong sign.", "Doping only moves the Fermi level in the static crystal's bands, which is crude at 10²¹ per cm³. Phonon drag and polarons are left out, and whether the crystal can be so doped or so heated isn't calculated.", "The remaining notes are on the crystal's structure and ground state.", "r²SCAN+rVV10 puts Cu's and Ag's filled d levels too high, so such a compound's gap is typically 0.6 to 1.1 eV too narrow, and can close."], "caution": "Some of these results are doubtful; see the notes after them.", "structure": {"cell": {"a": 5.562, "c": 11.108}, "sites": [["Cu", "2a", 0, 0, 0], ["Ga", "2b", 0, 0, 0.5], ["Sn", "2c", 0, 0.5, 0.25], ["Se", "8g", 0.2249, 0.2737, 0.8746]], "relaxed_in": "r²SCAN+rVV10", "starting_structure": "a calculated one from the Materials Project"}, "values": {"net_doping_per_cm3": [1e+18, 1e+19, 1e+20, 1e+21], "seebeck_coefficient_microvolt_per_K": {"300 K": [-245, -93, -60, null], "600 K": [-356, -185, -116, null], "900 K": [-374, -285, -174, -99]}, "seebeck_coefficient_with_scattering_by_density_of_states_microvolt_per_K": {"300 K": [-186, -44, 39, null], "600 K": [-275, -98, 26, null], "900 K": [-323, -160, -10, 36]}, "seebeck_coefficient_by_axis_microvolt_per_K": {"a": {"300 K": [-247, -95, -62, null], "600 K": [-360, -190, -124, null], "900 K": [-392, -295, -185, -108]}, "c": {"300 K": [-241, -88, -51, null], "600 K": [-344, -170, -85, null], "900 K": [-314, -247, -120, -12]}}, "conductivity_over_relaxation_time_1e18_per_ohm_m_s": {"300 K": [0.18, 1.5, 8.4, null], "600 K": [0.14, 1.3, 7.6, null], "900 K": [0.14, 0.93, 6.4, 34]}, "conductivity_over_relaxation_time_by_axis_1e18_per_ohm_m_s": {"a": {"300 K": [0.2, 1.7, 10, null], "600 K": [0.16, 1.5, 9.2, null], "900 K": [0.16, 1.1, 7.9, 46]}, "c": {"300 K": [0.14, 1.1, 5.2, null], "600 K": [0.11, 0.9, 4.5, null], "900 K": [0.096, 0.6, 3.5, 8.8]}}, "undoped_seebeck_coefficient_microvolt_per_K": {"600 K": -411, "900 K": -262}, "undoped_seebeck_coefficient_with_scattering_by_density_of_states_microvolt_per_K": {"600 K": -585, "900 K": -377}, "undoped_seebeck_coefficient_by_axis_microvolt_per_K": {"a": {"600 K": -439, "900 K": -295}, "c": {"600 K": -332, "900 K": -155}}, "undoped_conductivity_over_relaxation_time_1e18_per_ohm_m_s": {"600 K": 0.0042, "900 K": 0.082}, "undoped_conductivity_over_relaxation_time_by_axis_1e18_per_ohm_m_s": {"a": {"600 K": 0.0047, "900 K": 0.094}, "c": {"600 K": 0.0033, "900 K": 0.06}}, "undoped_carriers_of_each_sign_per_cm3": {"600 K": 2.5e+16, "900 K": 6.7e+17}, "fermi_level_above_the_conduction_band_bottom_eV": {"300 K": [0.0, 0.1, 0.31, null], "600 K": [-0.08, 0.06, 0.27, null], "900 K": [-0.18, -0.01, 0.21, 0.48]}, "conductivity_mass_in_electron_masses": {"300 K": [0.16, 0.19, 0.33, null], "600 K": [0.2, 0.22, 0.37, null], "900 K": [0.28, 0.3, 0.44, 0.84]}, "seebeck_mass_in_electron_masses": {"300 K": [0.14, 0.15, 0.44, null], "600 K": [0.17, 0.2, 0.47, null], "900 K": [0.28, 0.3, 0.55, 1.2]}, "highest_power_factor_over_relaxation_time_1e10_W_per_m_K2_s": {"300 K": 5.5, "600 K": 18, "900 K": 33}, "doping_at_that_power_factor_per_cm3": {"300 K": 6e+20, "600 K": 7e+20, "900 K": 8e+20}, "seebeck_coefficient_at_that_power_factor_microvolt_per_K": {"300 K": -45, "600 K": -80, "900 K": -106}, "with_a_coefficient_of_at_least_100_microvolt_per_K": {"highest_power_factor_over_relaxation_time_1e10_W_per_m_K2_s": {"300 K": 1.4, "600 K": 16}, "doping_at_that_power_factor_per_cm3": {"300 K": 5e+18, "600 K": 3e+20}, "seebeck_coefficient_at_that_power_factor_microvolt_per_K": {"300 K": -135, "600 K": -100}}, "gap_of_these_bands_eV": 0.73}, "ground_state": {"method": "r²SCAN+rVV10", "program": "dft", "energy_above_hull_meV_per_atom": 12, "magnetic_order": "none"}, "notes_on_the_results": {"notes": ["The undoped crystal's own electrons and holes change the coefficient by 10 μV/K or more up to 10¹⁸ per cm³ at 900 K, and the second set's often at heavier doping and lower temperature too. Those values hang on the gap, and on giving electrons and holes the same relaxation time. r²SCAN usually makes a gap too narrow. HSE06 gives these bands a gap of 1.31 eV.", "The bands have a gap of 0.73 eV, against a gap of 0.79 eV without spin–orbit coupling.", "Within 0.3 eV of their bottom, the conduction bands have minima at Γ (one valley) and at the zone-boundary point k = (0.5, 0.5, 0) (2 valleys, 0.28 eV higher). Here k is in the reciprocal axes of the conventional cell. Valleys with a barrier of under 15 meV between them count as one.", "The undoped values hang on the gap, and the coefficient above all on the assumption that electrons and holes have the same relaxation time. At 600 K they hold only for a perfect crystal, since a real one's defects can outnumber so few carriers. At 300 K the gap is too wide for the sums to give them.", "A null Seebeck coefficient at one doping is where the Fermi level would lie over 0.5 eV beyond the gap, which wasn't calculated.", "The highest power factor is sought among the dopings of 10¹⁷ to 10²¹ per cm³ that give the coefficient the carriers' own sign, and leave the Fermi level within 0.5 eV of the gap. At 300 and 600 K its coefficient is under 100 μV/K in size, so the carriers' own conduction of heat would leave a poor thermoelectric."]}, "run_times": {"this_property": ["r²SCAN single point, 2 runs (7 atoms): 9 s (4×4×4 k-mesh) and 17 s (245 k-points) on 4 vCPUs (AMD EPYC).", "r²SCAN single point with band energies, 2 runs (7 atoms, 128 k-points): 12 s (bands at 3 k-points) and 30 s (bands at 126 k-points) on 4 vCPUs (AMD EPYC).", "r²SCAN+SOC single point with band energies, 4 runs (7 atoms, 128 k-points): from 17 s (bands at 7 k-points) to 67 s (bands at 140 k-points) on 16 vCPUs (Intel Xeon), summing to 2.5 min.", "BoltzTraP2, band interpolation and Boltzmann transport (7 atoms, 10 bands, 266 irreducible k-points): 15 s on 4 vCPUs (AMD EPYC).", "BoltzTraP2, band interpolation and search for valleys (7 atoms, 10 bands, 266 irreducible k-points): 11 s on 4 vCPUs (AMD EPYC).", "Together these used 45 vCPU-minutes."]}}